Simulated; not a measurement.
{"formula": "Na8Ga2O7", "space_group": "P2_1/c", "property": "point defect", "of": {"defect": "Ga on Na's site", "site": ["Na", "4e", -0.0002, 0.2321, 0.1277]}, "method": {"name": "r²SCAN supercell at one k-point, searched from several starting structures in PBEsol, corrected for its size, and set against HSE06's band edges", "program": "VASP 6.6.1, with our DFT code for the band edges and the permittivity, and pydefect 0.10.1 for the correction"}, "notes": ["The remaining notes are on the crystal's structure and ground state.", "The gap in r²SCAN is typically 20 to 30% too narrow, by our tests."], "caution": "Some of these results are doubtful; see the notes after them.", "structure": {"cell": {"a": 8.611, "b": 10.914, "c": 9.969, "beta": 107.69}, "sites": [["Na", "4e", -0.0002, 0.2321, 0.1277], ["Na", "4e", 0.0687, 0.0281, 0.6434], ["Na", "4e", 0.1596, 0.5039, 0.4828], ["Na", "4e", 0.2132, 0.2502, 0.9294], ["Na", "4e", 0.2435, 0.5539, 0.7904], ["Na", "4e", 0.3824, 0.026, 0.5781], ["Na", "4e", 0.3946, 0.7402, 0.4679], ["Na", "4e", 0.4139, 0.0381, 0.8566], ["Ga", "4e", 0.1927, 0.7158, 0.154], ["Ga", "4e", 0.4068, 0.2026, 0.226], ["O", "4e", 0.0446, 0.6526, 0.6073], ["O", "4e", 0.1729, 0.616, 0.9976], ["O", "4e", 0.1784, 0.6184, 0.3013], ["O", "4e", 0.2503, 0.1757, 0.6834], ["O", "4e", 0.3979, 0.1115, 0.379], ["O", "4e", 0.394, 0.1106, 0.0675], ["O", "4e", 0.3971, 0.7021, 0.7175]], "relaxed_in": "r²SCAN", "starting_structure": "a measured one from the Crystallography Open Database"}, "values": {"host_band_gap_eV": 3.98, "stable_charges": null, "transition_levels": [{"charges": "+2/+1", "above_valence_band_eV": null, "below_conduction_band_eV": null}, {"charges": "+1/0", "above_valence_band_eV": null, "below_conduction_band_eV": null}], "formation_energy_with_fermi_level_at_valence_band_top_eV": {"+2": -4.64, "+1": null, "0": 1.67}, "formation_energy_with_fermi_level_in_mid_gap_eV": null, "growth_for_these_energies": {"favours_the_defect": "most", "chemical_potentials_from_elements_at_0_K_eV": {"Ga": -0.19, "Na": -0.31}, "in_equilibrium_with": ["solid Na₇Ga₁₃", "solid NaGaO₂ from the Materials Project"]}, "opposite_growth": {"chemical_potentials_from_elements_at_0_K_eV": {"Ga": -5.12, "Na": -1.5}, "in_equilibrium_with": ["O₂ gas at 1000 K and 1 bar", "solid Na₅GaO₄ from the Materials Project"], "adds_to_formation_energy_eV": 3.75}, "unpaired_electrons": {"+2": 0, "+1": 1, "0": 0}}, "ground_state": {"method": "r²SCAN", "program": "our DFT code", "energy_above_hull_meV_per_atom": 0, "magnetic_order": "none"}, "notes_on_the_results": {"notes": ["Charges from +2 to 0 were calculated, in a supercell of 68 atoms whose images lie 8.6 Å apart. There, at one mean-value k-point, away from Γ, VASP relaxed 13 defect structures with PBEsol, and then, with r²SCAN, the best at each charge that the defect held. A relaxation stops, often at its first step in the second functional, once it is predicted to gain under 4 meV more in the first or 8 meV in the second, and that gain is counted. One that runs out of steps may have up to 50 meV left. The size correction (after Kumagai and Oba) uses a static permittivity of 7.4 to 9.9 by axis. Of three sites it is on the one that is lowest at a charge of +2, by 0.39 and 0.73 eV in PBEsol. Its other charges were started only there, and on another site its levels may differ. Of the eight sites that Na has, only three were calculated.", "Aligned by the mean electrostatic potential, HSE06's valence-band top lies 0.76 eV below r²SCAN's, and its conduction-band bottom 0.22 eV above r²SCAN's, whose gap is 3.00 eV with the supercell's settings. Unless it is said below, a deep level stays put while those edges move, so its depth changes by that edge's shift.", "The charges' crossing (+2/0) lies 3.16 eV above the valence-band top.", "At a charge of +2, it has 4 O at 1.85 to 1.92 Å and 1 Na at 2.77 Å, where Na had 4 O at 2.25 to 2.42 Å and 1 Na at 2.68 Å. At a charge of 0, it has 3 O at 2.16 Å, where Na had 4 O at 2.25 to 2.42 Å and 1 Na at 2.68 Å (of which 1 Na is now 2.98 Å away and 1 O is now 2.63 Å away), and lies 0.3 Å off the site. At a charge of +1 the defect has the localised electron. 34% of its orbital is on one Ga, with 40% in all on three O nearby. The Ga's 4 bonds to O, of 1.85 to 1.92 Å, lengthen by between 0.11 and 0.23 Å. The Ga moves 0.25 Å relative to those neighbours.", "The following capture's numbers are only for information, and aren't settled, since the energy of one of its two charges isn't. At a charge of +1 the defect can capture a hole from the valence-band top, which frees 2.55 eV. The atoms then move, by 3.2 amu^½ Å in mass-weighted distance, and give 1.58 eV to phonons, so the emission peaks at 0.97 eV. Of that relaxation, 0.41 eV is the correction for the cell's size, mostly for the ions' polarisation beyond it. The motion and its forces are only those within the cell. By the forces that set off that motion, the phonons' mean energy is 46 meV, and so the Huang–Rhys factor is 34. That makes the band 0.64 eV wide at half its height in the cold, and 0.75 eV at 300 K. The two states' parabolas cross 0.15 eV up, which is the classical barrier to capture without light. Any error in HSE06's gap passes into these energies.", "No run was made at a negative charge, since the search stops where PBEsol shows no level of the defect's own for more electrons, so such a state isn't ruled out.", "At a charge of +1 the electron is loosely trapped. In our tests such ones came out up to 1.1 eV deeper than in HSE06, so that charge's energy and levels aren't settled. That charge may be the lowest in mid-gap, so the energy there isn't settled.", "These numbers aren't settled, and are only for information. The charges that came out stable are +2, +1 and 0. With the Fermi level at the valence-band top, the formation energy came out at −2.09 eV at a charge of +1. A localised carrier's energy is from an orbital of the distorted cell without it, and moves with its band edge from r²SCAN to HSE06. Counted from the valence-band top, the runs put the level (+2/+1) at 2.55 eV and the level (+1/0) at 3.76 eV. In mid-gap the formation energy came out at −0.66 eV.", "O₂ is taken as no richer than at 1000 K and 1 bar, and all else is at 0 K. With the Fermi level less than 2.32 eV above the valence-band top its energy is below zero, so it would form until it had pushed the Fermi level back.", "Only the nearest neighbours are listed, so longer bonds may be left out. HSE06 often makes so wide a gap too narrow, by a few tenths of an eV or, in the widest, by over 2 eV, so levels may lie further from one edge or both than is given, and one just inside the true gap may be missed. The edges' error also passes into the formation energies of charged states, and of those with a shallow or localised carrier."], "on_the_method": {"known_error": "This sort of defect wasn't checked systematically, but donors' levels deeper than 0.1 eV were 0.4 eV from measured ones on average, and anion vacancies' 0.6 eV; formation energies were 0.5 eV off for Schottky and Frenkel pairs, nearly all in halides, and a like calculation of neutral oxygen vacancies was 0.8 eV off."}}, "run_times": {"this_property": ["Our DFT code, r²SCAN single point (68 atoms, 12 k-points): 8 s on 16 vCPUs (AMD EPYC).", "Our DFT code, HSE06 single point with band energies (68 atoms, 12 k-points, bands at 1 k-point): 4.1 min on 32 vCPUs (AMD EPYC).", "Our DFT code, r²SCAN single point with band energies (68 atoms, 24 k-points, bands at 4 k-points): 17 s on 16 vCPUs (AMD EPYC).", "Our DFT code, r²SCAN DFPT Γ-point phonons, permittivity and Born charges with their ground state (68 atoms, 12 k-points, further k-points of its own for the field's response): 6.3 min on 16 vCPUs (AMD EPYC).", "pydefect, finite-size charge corrections, 16 runs: 1 to 4 s each on 4 vCPUs (AMD EPYC), summing to 37 s.", "Its runs, timed or not, include those on the perfect crystal, and any on an element, but not those behind its hull of competing phases."]}}